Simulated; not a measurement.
{"conductor": "PtAl (B20)", "space_group": "P2_13 (198)", "shape": "a free-standing (110) film with both faces ending in Al that, as cut, lies 0.65 Å above the next layer, of Al and Pt", "atoms_in_the_bare_cut's_repeat": "Al20Pt20", "nominal_thickness_nm_at_r²SCAN's_lattice": 1.72, "series": ["The (110) films of PtAl (B20) with both faces ending in Al that, as cut, lies 0.65 Å above the next layer, of Al and Pt", "Conductors' bare films of about 1.8 nm in thickness"], "about": "The ballistic conductance counts the channels that are open along the current, with the atoms at rest. It's the most that this perfect periodic structure could pass, with ideal contacts, and isn't a resistivity: a real line conducts far less once it's longer than a mean free path, and roughness can scatter its surface's states most.", "method": "Plane-wave PAW DFT in VASP, in r²SCAN, PBEsol, RPBE and PBEsol+SOC, at 450 eV, with the datasets Al and Pt, about 15 Å of vacuum and no dipole correction. The structure is r²SCAN's, and in PBEsol and RPBE it's scaled evenly to that method's own bulk volume, without being relaxed again. PBEsol+SOC adds spin–orbit coupling to PBEsol's converged potential, without further self-consistency. The self-consistent run, which gives the work function, has a Gaussian smearing of 0.06 eV, and k-points that span 60 Å or more. In its fixed potential we took the bands and their slopes at 108 k-points in r²SCAN. Our own script then continued each level linearly across its cell of that mesh, found the chemical potential at 300 K, and averaged the number of open channels over the electrons' energies. The bulk's values are calculated likewise, along the same direction. The nominal thickness is that of a layer that holds the conductor's atoms at the bulk's mean volume for an atom. The excess energy is at 0 K, over as much of the bulk crystal as its atoms make. 1 fΩ m² is 10⁻¹⁵ Ω m², and one quantum is 77.5 µS.", "structure_found_by": "It's a flat cut through the crystal. It keeps r²SCAN's bulk lattice along its plane, in the shortest repeat. PBEsol relaxed all its atoms, both as cut and from a shaken start with no symmetry. The shaken one ended no lower, to within 11 meV, so r²SCAN then relaxed the other. Longer repeats and other packings weren't searched, so it needn't be the lowest form, and a real film might reconstruct or break up. r²SCAN's relaxation has 0.1 eV of smearing, and k-points that span 40 Å or more. With those it also tried a start with parallel moments and one with mixed signs. No moment of 0.1 μB stayed that lowers the cell by 3 meV, so the final runs start with no spin.", "tests": "Our sums gave free electrons' exact conductance within 1% in one, two and three dimensions, but they can miscount at a node or a small gap, usually upwards, unless the mesh there is very fine. Several metals' bulk conductances are within about 1% of those that a second code, our DFT code, gave by another method, and CoSi's and CuAl2's within 3%. A finer mesh moved most tested bulks' by at most about 1%. In seven films, of Cu, Ru, Mo, NiAl, MoP, CoSi and NbAs, a cutoff of 600 eV, 5 Å more vacuum, denser k-points or a finer mesh for the bands moved r²SCAN's conductance by at most 1.1%, its excess energy by 0.4% and its work function by 0.03 eV (0.7%). ", "lab_check": "The conductance hasn't been checked against measurements. The work functions missed our check, on 24 clean faces of ten elements, in films of 1.5 nm or more, against Derry, Kern and Worth's recommended values (as arXiv:1902.07811 quotes them). On average r²SCAN's were 0.28 eV (5.9%) off, PBEsol's 0.20 eV (4.2%) and RPBE's 0.41 eV (8.7%), mostly too low, where our mark was 5%. Their changes between faces were 38 to 43% off, against a mark of 35%, though about 89% had the right sign.", "results": {"r²SCAN": {"ballistic_conductance_along": {"[001]": {"in_quanta_of_2e2_over_h_per_nm_of_width": 7.16, "per_area_of_the_cross_section_per_fOhm_m2": 0.322, "the_bulk's_per_fOhm_m2": 0.202, "over_the_bulk's": 1.59, "quanta_with_the_chemical_potential_shifted_by_eV": {"-0.2": 6.85, "-0.1": 6.85, "+0.1": 7.05, "+0.2": 6.39}, "conductivity_over_the_bulk's_if_all_states_had_one_lifetime": 1.08}, "[1-10]": {"in_quanta_of_2e2_over_h_per_nm_of_width": 8.19, "per_area_of_the_cross_section_per_fOhm_m2": 0.368, "the_bulk's_per_fOhm_m2": 0.196, "over_the_bulk's": 1.88, "quanta_with_the_chemical_potential_shifted_by_eV": {"-0.2": 7.2, "-0.1": 7.65, "+0.1": 8.15, "+0.2": 7.39}, "conductivity_over_the_bulk's_if_all_states_had_one_lifetime": 1.42}}, "density_of_states_at_the_chemical_potential_per_eV_and_atom_of_the_conductor": 0.291, "the_bulk's_density_of_states": 0.136, "work_function_eV": 4.69, "excess_energy_eV_per_atom": 0.203, "excess_energy_per_nominal_surface_J_m2": 1.93}, "PBEsol": {"lengths_scaled_by": 0.9981, "ballistic_conductance_along": {"[001]": {"in_quanta_of_2e2_over_h_per_nm_of_width": 7.28, "per_area_of_the_cross_section_per_fOhm_m2": 0.328, "the_bulk's_per_fOhm_m2": 0.209, "over_the_bulk's": 1.57, "quanta_with_the_chemical_potential_shifted_by_eV": {"-0.2": 6.9, "-0.1": 6.99, "+0.1": 7.08, "+0.2": 6.36}, "conductivity_over_the_bulk's_if_all_states_had_one_lifetime": 1.07}, "[1-10]": {"in_quanta_of_2e2_over_h_per_nm_of_width": 8.26, "per_area_of_the_cross_section_per_fOhm_m2": 0.372, "the_bulk's_per_fOhm_m2": 0.203, "over_the_bulk's": 1.84, "quanta_with_the_chemical_potential_shifted_by_eV": {"-0.2": 7.2, "-0.1": 7.75, "+0.1": 8.13, "+0.2": 7.34}, "conductivity_over_the_bulk's_if_all_states_had_one_lifetime": 1.38}}, "density_of_states_at_the_chemical_potential_per_eV_and_atom_of_the_conductor": 0.308, "the_bulk's_density_of_states": 0.149, "work_function_eV": 4.68, "excess_energy_eV_per_atom": 0.211, "excess_energy_per_nominal_surface_J_m2": 2.02}, "RPBE": {"lengths_scaled_by": 1.0133, "ballistic_conductance_along": {"[001]": {"in_quanta_of_2e2_over_h_per_nm_of_width": 7.32, "per_area_of_the_cross_section_per_fOhm_m2": 0.324, "the_bulk's_per_fOhm_m2": 0.232, "over_the_bulk's": 1.4, "quanta_with_the_chemical_potential_shifted_by_eV": {"-0.2": 7.03, "-0.1": 7.17, "+0.1": 7.22, "+0.2": 6.12}, "conductivity_over_the_bulk's_if_all_states_had_one_lifetime": 0.983}, "[1-10]": {"in_quanta_of_2e2_over_h_per_nm_of_width": 8.28, "per_area_of_the_cross_section_per_fOhm_m2": 0.367, "the_bulk's_per_fOhm_m2": 0.226, "over_the_bulk's": 1.62, "quanta_with_the_chemical_potential_shifted_by_eV": {"-0.2": 7.21, "-0.1": 7.83, "+0.1": 8.35, "+0.2": 7.16}, "conductivity_over_the_bulk's_if_all_states_had_one_lifetime": 1.26}}, "density_of_states_at_the_chemical_potential_per_eV_and_atom_of_the_conductor": 0.316, "the_bulk's_density_of_states": 0.185, "work_function_eV": 4.53, "excess_energy_eV_per_atom": 0.171, "excess_energy_per_nominal_surface_J_m2": 1.59}, "PBEsol+SOC": {"lengths_scaled_by": 0.9981, "ballistic_conductance_along": {"[001]": {"in_quanta_of_2e2_over_h_per_nm_of_width": 6.61, "per_area_of_the_cross_section_per_fOhm_m2": 0.298, "the_bulk's_per_fOhm_m2": 0.198, "over_the_bulk's": 1.51, "quanta_with_the_chemical_potential_shifted_by_eV": {"-0.2": 6.05, "-0.1": 6.02, "+0.1": 6.66, "+0.2": 5.98}, "conductivity_over_the_bulk's_if_all_states_had_one_lifetime": 1.05}, "[1-10]": {"in_quanta_of_2e2_over_h_per_nm_of_width": 7.53, "per_area_of_the_cross_section_per_fOhm_m2": 0.339, "the_bulk's_per_fOhm_m2": 0.199, "over_the_bulk's": 1.7, "quanta_with_the_chemical_potential_shifted_by_eV": {"-0.2": 6.56, "-0.1": 7.3, "+0.1": 7.64, "+0.2": 7.05}, "conductivity_over_the_bulk's_if_all_states_had_one_lifetime": 1.36}}, "density_of_states_at_the_chemical_potential_per_eV_and_atom_of_the_conductor": 0.314, "the_bulk's_density_of_states": 0.167}}, "agreement_on_the_conductance_per_area": {"[001]": {"range_across_methods_as_percent_of_their_mean": 10, "it_is": "above the bulk's in every method"}, "[1-10]": {"range_across_methods_as_percent_of_their_mean": 9, "it_is": "above the bulk's in every method"}}, "inside_the_film": {"about": "In r²SCAN. The shares of the conductance along [001] weigh each state by its projections on the atoms' spheres, which favour d orbitals.", "layers": 30, "spacings_of_the_top_layers_in_the_bulk_and_here_A": [[0.649, 0.552], [0.656, 0.596], [0.413, 0.283]], "percent_of_the_conductance_by_layer_from_the_top": [["Al", 1.5], ["AlPt", 7.0], ["Pt", 6.6], ["Pt", 4.7], ["AlPt", 5.3], ["Al", 0.7], ["Al", 0.6], ["AlPt", 4.5], ["Pt", 4.2], ["Pt", 3.8], ["AlPt", 3.9], ["Al", 0.4], ["Al", 0.4], ["AlPt", 3.4], ["Pt", 3.0], ["Pt", 3.0], ["AlPt", 3.4], ["Al", 0.4], ["Al", 0.4], ["AlPt", 3.9], ["Pt", 3.8], ["Pt", 4.2], ["AlPt", 4.5], ["Al", 0.6], ["Al", 0.7], ["AlPt", 5.3], ["Pt", 4.7], ["Pt", 6.6], ["AlPt", 7.0], ["Al", 1.5]]}, "structure_in_r²SCAN": {"repeat_A": [[4.8774, 0.0, 0.0], [0.0, 6.8977, 0.0]], "currents'_directions": {"[001]": [1.0, 0.0, 0.0], "[1-10]": [0.0, 1.0, 0.0]}, "atoms_A": [["Al", 6.637, 1.646, 7.681], ["Pt", 4.18, 1.045, 8.226], ["Al", 5.573, 5.804, 8.24], ["Pt", 7.997, 5.256, 8.829], ["Pt", 5.607, 3.46, 9.112], ["Pt", 6.562, 0.672, 10.004], ["Al", 8.079, 2.881, 9.749], ["Al", 4.111, -0.012, 10.537], ["Al", 6.561, 5.136, 10.924], ["Pt", 4.129, 4.512, 11.607], ["Al", 5.619, 2.393, 11.583], ["Pt", 8.069, 1.741, 12.223], ["Pt", 5.635, -0.003, 12.686], ["Pt", 6.573, 4.107, 13.304], ["Al", 8.076, 6.262, 13.316], ["Al", 4.128, 3.451, 13.964], ["Al", 6.566, 1.725, 14.388], ["Pt", 4.124, 1.077, 15.033], ["Al", 5.637, 5.821, 15.046], ["Pt", 8.073, 5.176, 15.692], ["Pt", 5.634, 3.446, 16.108], ["Pt", 6.563, 0.648, 16.767], ["Al", 8.076, 2.801, 16.754], ["Al", 4.127, -0.001, 17.412], ["Al", 6.566, 5.171, 17.836], ["Pt", 4.134, 4.515, 18.496], ["Al", 5.637, 2.36, 18.484], ["Pt", 8.074, 1.727, 19.114], ["Pt", 5.63, -0.016, 19.577], ["Pt", 6.568, 4.11, 20.193], ["Al", 8.058, 6.229, 20.217], ["Al", 4.123, 3.486, 20.876], ["Al", 6.549, 1.737, 21.263], ["Pt", 4.123, 1.052, 21.796], ["Al", 5.64, 5.741, 22.051], ["Pt", 8.046, 5.162, 22.688], ["Pt", 5.558, 3.366, 22.971], ["Pt", 6.619, 0.679, 23.574], ["Al", 8.012, 2.818, 23.56], ["Al", 4.198, 0.078, 24.119]]}, "run_times": ["r²SCAN relaxation of a bulk crystal, in VASP, 2 runs (8 atoms): 48 to 188 s each on 16 vCPUs (AMD EPYC).", "r²SCAN bands of a bulk crystal, in VASP (8 atoms): 1,477 s on 32 vCPUs (AMD EPYC).", "PBEsol relaxation of a bulk crystal, in VASP, 2 runs (8 atoms): 23 to 57 s each on 16 vCPUs (AMD EPYC, Intel Xeon).", "PBEsol bands of a bulk crystal, in VASP (8 atoms): 867 s on 32 vCPUs (Intel Xeon).", "RPBE relaxation of a bulk crystal, in VASP, 2 runs (8 atoms): 16 to 48 s each on 16 vCPUs (Intel Xeon).", "RPBE bands of a bulk crystal, in VASP (8 atoms): 452 s on 32 vCPUs (AMD EPYC).", "PBEsol bands with spin–orbit coupling of a bulk crystal, in VASP (8 atoms): 1,218 s on 32 vCPUs (Intel Xeon).", "PBEsol relaxation of a film, in VASP, 2 runs (40 atoms): 1,343 to 2,348 s each on 32 vCPUs (AMD EPYC, Intel Xeon).", "r²SCAN relaxation of a film, in VASP (40 atoms): 2,275 s on 32 vCPUs (Intel Xeon).", "r²SCAN single point of a film, in VASP, 2 runs (40 atoms): 2,073 to 6,670 s each on 32 vCPUs (AMD EPYC, Intel Xeon).", "r²SCAN bands of a film, in VASP (40 atoms): 5,591 s on 32 vCPUs (AMD EPYC).", "r²SCAN single point of a bulk crystal, in VASP (8 atoms): 705 s on 16 vCPUs (AMD EPYC).", "PBEsol bands of a film, in VASP (40 atoms): 3,488 s on 32 vCPUs (AMD EPYC).", "PBEsol single point of a bulk crystal, in VASP (8 atoms): 178 s on 16 vCPUs (AMD EPYC).", "RPBE bands of a film, in VASP (40 atoms): 2,401 s on 32 vCPUs (AMD EPYC).", "RPBE single point of a bulk crystal, in VASP (8 atoms): 306 s on 16 vCPUs (AMD EPYC).", "PBEsol bands with spin–orbit coupling of a film, in VASP (40 atoms): 8,915 s on 32 vCPUs (AMD EPYC)."]}